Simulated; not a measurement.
{"formula": "VRh", "space_group": "P4/mmm", "property": "phonon-limited electrical resistivity", "method": {"name": "An attempt at harmonic phonons and their coupling to the electrons by linear response in r²SCAN, without spin–orbit coupling", "program": "dft", "known_error": "In our tests, several metals that have been made had an imaginary phonon in PBEsol, and of the 48 that didn't, three had one in r²SCAN."}, "notes": ["The remaining notes are on the crystal's structure and ground state.", "A real form can lie above another if it is made at high pressure or temperature. DFT can also misrank two forms, as r²SCAN puts rutile above anatase, and hcp Co above bcc."], "values": {"resistivity_300K_microohm_cm": null}, "structure": {"cell": {"a": 2.718, "c": 3.628}, "sites": [["V", "1a", 0, 0, 0], ["Rh", "1d", 0.5, 0.5, 0.5]], "relaxed_in": "r²SCAN", "starting_structure": "a measured one from the Crystallography Open Database"}, "ground_state": {"method": "r²SCAN", "program": "dft", "energy_above_hull_meV_per_atom": 43, "magnetic_order": "none"}, "notes_on_the_results": {"notes": ["No value is given. In r²SCAN it has an imaginary harmonic phonon, of 8.4i meV at q = (0.17, 0.17, 0.5) in the reciprocal axes of the cell that is given. The crystal may distort, or be held by its atoms' own motion, or the functional may be wrong. In that phonon, V has 68% of the atoms' mean square displacement and Rh 32%. That displacement is 68% in the plane of a and b and 32% along c. Of the mean square motion between V and its nearest neighbours (Rh and V), 22% is along the bonds and the rest across them.", "The remaining notes are on the crystal's structure and ground state.", "The crystal lies 43 meV per atom above another structure of this formula, one from the Materials Project in space group Cmmm."]}, "run_times": {"this_property": ["r²SCAN single point (2 atoms, 360 k-points): 6 s on 4 vCPUs (Intel Xeon).", "r²SCAN relaxation, 2 runs (2 atoms, 4 steps): 18 s (3,240 k-points) and 26 s (7,514 k-points) on 4 vCPUs (Intel Xeon).", "r²SCAN DFPT electron–phonon coupling with its ground state, Boltzmann resistivity and Eliashberg equations, stopped early after an imaginary phonon (2 atoms, 1,458 k-points, 54-point q-mesh): 37 s on 16 vCPUs (AMD EPYC).", "Together these used 13 vCPU-minutes."]}}